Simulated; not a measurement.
{"formula": "B6O", "space_group": "R-3m", "property": "electronic permittivity and Born charges", "method": {"name": "HSE06 perturbation theory, with the ions held, on the structure from r²SCAN", "program": "dft", "known_error": "In our tests of HSE06 on 19 crystals without moments, the electronic permittivity was typically 2% from the measured one, and at worst 35% too low."}, "notes": ["The indices and the reflectance, at normal incidence, hold well below the gap and above the vibrations, and the polarisability is by Clausius and Mossotti's relation. A single permittivity is a mean over directions, and the single index and the reflectance follow from the mean electronic permittivity. The principal indices are listed lowest first, and the birefringence is their spread.", "Tensors have x along a and y in the plane of a and b, and a Born tensor is that of the atom at its site's listed position, with a row for each direction of the field. An element's sites are numbered in the structure's order.", "The structure's stability wasn't tested in HSE06.", "The remaining notes are on the crystal's structure and ground state.", "The gap in r²SCAN is typically 20 to 30% too narrow, by our tests."], "structure": {"cell": {"a": 5.372, "c": 12.28}, "sites": [["B", "18h", 0.1104, 0.8896, 0.3875], ["B", "18h", 0.1581, 0.8419, 0.1404], ["O", "6c", 0, 0, 0.122]], "relaxed_in": "r²SCAN", "starting_structure": "a measured one from the Crystallography Open Database"}, "values": {"electronic_permittivity": 5.4, "refractive_index": 2.32, "principal_refractive_indices": [2.28, 2.28, 2.406], "birefringence": 0.126, "reflectance_below_the_gap": 0.158, "electronic_polarisability_Å3_per_formula_unit": 7.26, "electronic_permittivity_tensor": [[5.2, 0, 0], [0, 5.2, 0], [0, 0, 5.79]], "born_charges_e": [{"site": "B1", "mean": -0.11, "tensor": [[-0.02, -0.16, -0.24], [-0.16, -0.2, 0.14], [-0.18, 0.1, -0.12]]}, {"site": "B2", "mean": 0.75, "tensor": [[1.41, -0.78, 0.19], [-0.78, 0.5, -0.11], [-0.05, 0.03, 0.32]]}, {"site": "O", "mean": -1.9, "tensor": [[-2.55, 0, 0], [0, -2.55, 0], [0, 0, -0.61]]}]}, "ground_state": {"method": "r²SCAN", "program": "dft", "energy_above_hull_meV_per_atom": 0, "magnetic_order": "none"}, "run_times": {"this_property": ["HSE06 single point (14 atoms, 50 k-points): 9 s on 16 vCPUs (Intel Xeon).", "HSE06 DFPT permittivity and Born charges with their ground state (14 atoms, 50 k-points, 144-point k-mesh for the field's response in a reduced basis, 3×3×3 k-mesh for the exact exchange in that response): 13 min on 16 vCPUs (AMD EPYC).", "Together these used 3.6 vCPU-hours."]}}